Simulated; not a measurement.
{"formula": "Sb8Se3S9", "space_group": "P-1", "property": "point defect", "of": {"defect": "interstitial H"}, "method": {"name": "DD-RSH-CAM supercell at one k-point, with the atoms held where r²SCAN+rVV10 left them after a search in PBEsol, and corrected for its size", "program": "VASP 6.6.1, with our DFT code for the band gap and the permittivities, and pydefect 0.10.1 for the correction", "known_error": "Hydrogen's levels were 0.13 eV from measured ones on average in eight semiconductors."}, "notes": ["Charges from +1 to −1 were calculated, in a supercell of 80 atoms whose images lie 12.2 Å apart. There, at one mean-value k-point, away from Γ, VASP relaxed twelve defect structures with PBEsol, and then, with r²SCAN+rVV10, the best at each charge that the defect held. A relaxation stops, often at its first step in the second functional, once it is predicted to gain under 4 meV more in the first or 8 meV in the second, and that gain is counted. One that runs out of steps may have up to 50 meV left. The size correction (after Kumagai and Oba) uses a static permittivity of 12 to 106 by axis.", "Only its likeliest places were calculated, so a lower one may have been missed. Only the nearest neighbours are listed, so longer bonds may be left out.", "The remaining notes are on the crystal's structure and ground state.", "The gap in r²SCAN+rVV10 is typically 20 to 30% too narrow, by our tests."], "values": {"host_band_gap_eV": 1.66, "stable_charges": [1, -1], "transition_levels": [{"charges": "+1/-1", "above_valence_band_eV": 1.16, "below_conduction_band_eV": 0.5}]}, "structure": {"cell": {"a": 7.746, "b": 11.295, "c": 12.222, "alpha": 90.31, "beta": 108.35, "gamma": 90}, "sites": [["Sb", "2i", 0.0511, 0.4671, 0.3536], ["Sb", "2i", 0.113, 0.3342, 0.9701], ["Sb", "2i", 0.1396, 0.8228, 0.5312], ["Sb", "2i", 0.2049, 0.96, 0.1508], ["Sb", "2i", 0.3083, 0.0334, 0.8532], ["Sb", "2i", 0.3606, 0.168, 0.473], ["Sb", "2i", 0.3928, 0.6721, 0.0293], ["Sb", "2i", 0.4448, 0.5336, 0.6462], ["Se", "2i", 0.0186, 0.1958, 0.7832], ["Se", "2i", 0.0961, 0.8691, 0.944], ["Se", "2i", 0.2711, 0.3048, 0.2863], ["S", "2i", 0.0633, 0.0613, 0.3783], ["S", "2i", 0.1461, 0.3757, 0.5458], ["S", "2i", 0.187, 0.5591, 0.1204], ["S", "2i", 0.2284, 0.6893, 0.7044], ["S", "2i", 0.3143, 0.4431, 0.8739], ["S", "2i", 0.3492, 0.6203, 0.4515], ["S", "2i", 0.3983, 0.1231, 0.0468], ["S", "2i", 0.4345, 0.9414, 0.6212], ["S", "2i", 0.4776, 0.8063, 0.2051]], "relaxed_in": "r²SCAN+rVV10", "starting_structure": "an ordered model of a disordered alloy, made by putting other elements into a structure from the Materials Project or the Crystallography Open Database and relaxing it with the learned potential PET-OMat"}, "ground_state": {"method": "r²SCAN+rVV10", "program": "our DFT code", "energy_above_hull_meV_per_atom": 4, "magnetic_order": "none"}, "notes_on_the_results": {"notes": ["VASP then ran DD-RSH-CAM on three of the defect's structures and on the perfect cell, with the atoms held. Those are the states that were stable in r²SCAN or might become so, and the hybrid hasn't tested any other charge. The valence-band top is the perfect cell's highest level, moved by r²SCAN's step from its k-point to the true top, and the gap of 1.7 eV is DD-RSH-CAM's by our DFT code. These values leave out spin–orbit coupling, which narrows the ground state's gap by 0.04 eV. DD-RSH-CAM's share of exact exchange falls from 100% at short range to 8% at long range, which is the inverse of the crystal's electronic permittivity, and is half way between at 0.4 Å.", "As the Fermi level rises through the gap, the defect's charge goes from +1 to −1. (+1/−1) lies 1.16 eV above the valence-band top and 0.50 eV below the conduction-band bottom. It takes more than one electron at once (negative U), and there the charge 0 lies 0.50 eV higher by a hydrogen-like estimate.", "Counting from the valence-band top, the study from r²SCAN+rVV10's energies, in HSE06's gap of 1.7 eV, has (+1/−1) at 1.10 eV. That puts (+1/−1) 0.58 eV below HSE06's conduction-band bottom.", "At a charge of +1, it has 1 S at 1.36 Å. At a charge of −1, it has 1 Sb at 1.77 Å, and one Sb atom has moved 0.9 Å towards it."]}, "run_times": {"this_property": ["Our DFT code, r²SCAN DFPT permittivity and Born charges with their ground state (40 atoms, 24 k-points, further k-points of its own for the field's response): 9.4 min on 16 vCPUs (AMD EPYC).", "Our DFT code, RPA@r²SCAN dielectric matrix at one q-point with its ground state (40 atoms, 1 k-point, 4,234 empty bands, 100 eV screening cutoff): 5.0 min on 16 vCPUs (AMD EPYC).", "Our DFT code, DD-RSH-CAM single point (40 atoms, 6 k-points): 4.3 min on 32 vCPUs (AMD EPYC).", "Our DFT code, DD-RSH-CAM's screened stand-in single point with band energies (40 atoms, 6 k-points, bands at 5 k-points): 8.9 min on 32 vCPUs (AMD EPYC).", "Our DFT code, r²SCAN single point, 2 runs (40 atoms): 12 s (12 k-points) and 31 s (45 k-points) on 16 vCPUs (AMD EPYC).", "Our DFT code, r²SCAN single point with band energies, 6 runs (40 atoms): from 18 s (12 k-points, bands at 15 k-points) to 62 s (12 k-points, bands at 69 k-points) on 16 vCPUs (AMD EPYC), summing to 3.8 min.", "Our DFT code, HSE06 single point with band energies (40 atoms, 6 k-points, bands at 5 k-points): 7.8 min on 32 vCPUs (AMD EPYC).", "Our DFT code, r²SCAN DFPT Γ-point phonons, permittivity and Born charges with their ground state (40 atoms, 24 k-points, further k-points of its own for the field's response): 13 min on 16 vCPUs (AMD EPYC).", "Our DFT code, r²SCAN DFPT Γ-point phonons with their ground state (40 atoms, 90 k-points): 33 min on 16 vCPUs (AMD EPYC).", "pydefect, finite-size charge corrections, 14 runs: 2 to 4 s each on 4 vCPUs (AMD EPYC), summing to 45 s.", "Its runs, timed or not, include those on the perfect crystal, and the semilocal search for the defect's structures."]}}